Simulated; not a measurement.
{"formula": "KCdMnCl5", "space_group": "C2/c", "property": "band gap", "method": {"name": "HSE06, without phonons or spin–orbit coupling", "program": "dft"}, "notes": ["Whether the gap is direct is judged in the zone of the magnetic cell, which is twice as large as the crystal's primitive cell and folds its bands.", "Excitations within a partly filled d shell can absorb light far below this gap.", "The remaining notes are on the crystal's structure and ground state.", "r²SCAN+U+rVV10 can choose the wrong magnetic order, or give one to a crystal that really has none."], "values": {"band_gap_eV": 4.59, "gap_type": "direct", "least_direct_gap_eV": 4.59, "sizes_of_the_largest_moments_within_atomic_spheres_μB": {"Mn": 4.34}}, "structure": {"cell": {"a": 8.599, "b": 11.783, "c": 9.247, "beta": 111.35}, "sites": [["K", "4e", 0, 0.3483, 0.25], ["Cd", "4a", 0, 0, 0], ["Mn", "4e", 0, 0.6834, 0.25], ["Cl", "4e", 0, 0.0853, 0.25], ["Cl", "8f", 0.1243, 0.2024, 0.6126], ["Cl", "8f", 0.1824, 0.4336, 0.9498]], "relaxed_in": "r²SCAN+U+rVV10 (U = 1.7 eV on Mn)", "starting_structure": "a calculated one from the Alexandria database"}, "ground_state": {"method": "r²SCAN+U+rVV10", "program": "dft", "energy_above_hull_meV_per_atom": 51, "band_gap_eV": 3.82, "magnetic_order": "antiferromagnetic"}, "notes_on_the_results": {"on_the_method": {"known_error": "We have no test on such salts of divalent manganese, and in our tests on ten ionic halides without moments, to which it gave 4 to 6 eV, HSE06 was 1.1 to 2.6 eV narrower than the measured band gap."}}, "run_times": {"this_property": ["HSE06 single point with band energies (32 atoms, 8 k-points, bands at 4 k-points, spin-polarised): 82 s on 32 vCPUs (Intel Xeon)."]}}